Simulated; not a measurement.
{"formula": "Ca5Zn4", "space_group": "C2/m", "property": "surface energy and work function", "of": {"face": "(1 0 0)", "termination": "Ca, with Ca at 1.41 Å and Zn at 1.52 Å beneath it as cut"}, "method": {"name": "r²SCAN on a slab", "program": "dft", "known_error": "In our r²SCAN tests, work functions were 0.2 eV too low on average and up to 0.7 (37 faces of 16 crystals), and five elements' mean surface energies within 21% of measurement; compounds' are untested."}, "notes": ["The surface stress is rough: in our test on one face of a metal, it went from 0.8 to 1.9 N/m with the mesh and the thickness.", "The cut parts a slightly buckled plane of atoms, and a face that ends in the whole plane can have very different values.", "The cut breaks 20.7 Ca–Ca (3.61 to 3.96 Å) and 12.4 Ca–Zn (3.25 to 3.56 Å) bonds per nm², for the two new faces together.", "The slab is bare and stoichiometric. A learned potential (PET-OMat) chose its cut and starting positions, from which r²SCAN relaxed it. A reconstruction may have been missed, and no other thickness was tried."], "structure": {"cell": {"a": 11.011, "b": 4.602, "c": 10.509, "beta": 110.42}, "sites": [["Ca", "2a", 0, 0, 0], ["Ca", "4i", 0.1086, 0, 0.3953], ["Ca", "4i", 0.2449, 0, 0.8222], ["Zn", "4i", 0.4019, 0, 0.39], ["Zn", "4i", 0.4488, 0, 0.1706]], "relaxed_in": "r²SCAN", "starting_structure": "a calculated one from the Alexandria database", "slab": {"atoms": 27, "thickness_A": 15.5, "surface_cell": {"a": 4.6, "b": 10.51, "gamma": 90.0}}}, "values": {"surface_energy_J_per_m2": 0.56, "work_function_eV": 2.5, "tensile_surface_stress_averaged_over_directions_N_per_m": 0.5, "outer_atoms_move_out_from_slab_middle_A": {"Ca": -0.12}}, "ground_state": {"method": "r²SCAN", "program": "dft", "energy_above_hull_meV_per_atom": 23, "magnetic_order": "none"}, "run_times": {"this_property": ["The learned potential PET-OMat, first guess at the structure, which DFT may not use (9 atoms): 11 s on 4 vCPUs (AMD EPYC).", "The learned potential PET-OMat, screening and relaxations of candidate slabs, 3 runs (at most 112 atoms): from 36 s (1 face) to 4.4 min (15 faces) on 16 vCPUs, summing to 5.6 min.", "r²SCAN relaxation in a fixed cell, 4 runs (cell with vacuum, 4 steps): from 30 s (18 atoms, 64 k-points) to 60 s (36 atoms, 32 k-points) on 16 vCPUs (AMD EPYC), summing to 2.9 min.", "r²SCAN single point, 8 runs: from 27 s (9 atoms, 1,008 k-points) to 2.3 min (36 atoms, 60 k-points, cell with vacuum) on 16 vCPUs, summing to 8.0 min.", "Together these used 4.4 vCPU-hours.", "These runs were for 4 cuts of its faces together."]}}